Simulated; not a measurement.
{"formula": "CaCu2Zn2", "space_group": "I4/mmm", "property": "optical response and colour of a metal", "method": {"name": "r²SCAN", "program": "dft", "known_error": "In our tests on 21 metals, its reflectance near 633 nm missed the measured one by 4 percentage points in the median, but by 19 to 28 in copper, TiN and AuAl₂, and in an earlier test by 38 in VN."}, "notes": ["The spectrum is that of independent particles, without local fields or spin–orbit coupling. The free electrons' damping isn't calculated, but taken as 0.1 eV. The transitions between bands are smeared by 0.1 eV, and their lifetimes, which would smooth peaks and dips, are left out.", "A reflectance is a flat surface's at normal incidence, and the colour is that of its mirror reflection in daylight. They and ε are means over polarisations. The film is free-standing and has that mean ε, and the sunlight is AM1.5G. The sphere is far smaller than the wavelength, and a value for a range is a mean over photon energy.", "r²SCAN puts the filled d bands of Cu too high, so any transitions from them begin too low, in a true metal by some tenths of an eV.", "The lowest plasmon is taken as the first energy at which ε₁ rises through zero with an ε₂ under 2, or under 5 if that zero is sharp. The strongest peak of energy loss can lie far higher. Over 8 eV ε₁ often grazes zero, so the plasmon can be many eV wide, and another zero could have counted. Its energy hasn't been tested against measurement."], "values": {"unscreened_plasma_energy_of_free_electrons_eV": 6.1, "least_unscreened_plasma_energy_over_polarisations_eV": 4.72, "polarisation_of_plasmon_and_onset": "across c", "lowest_plasmon_eV": 11.2, "interband_onset_eV": null, "reflectance_percent": {"450 nm": 74, "550 nm": 83, "633 nm": 84, "650 nm": 84}, "permittivity_at_633_nm": {"ε1": -20, "ε2": 9.1}, "interband_ε2": {"0.5 eV": 132, "0.75 eV": 43, "1 eV": 26, "1.25 eV": 19, "1.5 eV": 17, "2 eV": 7.7, "3 eV": 3.7, "5 eV": 4.6}, "plasmonic_quality_−ε1/ε2_at_633_nm": 2.2, "colour_CIELAB": {"L*": 93, "a*": -2, "b*": 7, "C*": 8}, "sunlight_absorbed_by_an_opaque_piece_percent": 18, "daylight_through_a_10_nm_film_percent": 40, "width_of_hyperbolic_range_eV": 0.0, "absorption_of_a_small_sphere_in_water_um2_per_um3": {"400 to 700 nm": 29, "700 to 1350 nm": 2.6}, "mean_interband_ε2_from_800_to_2500_nm": 38}, "structure": {"cell": {"a": 4.212, "c": 19.607}, "sites": [["Ca", "4e", 0, 0, 0.1289], ["Cu", "4d", 0, 0.5, 0.25], ["Cu", "4e", 0, 0, 0.4347], ["Zn", "4c", 0, 0.5, 0], ["Zn", "4e", 0, 0, 0.3122]], "relaxed_in": "r²SCAN", "starting_structure": "a calculated one from the Alexandria database"}, "ground_state": {"method": "r²SCAN", "program": "dft", "energy_above_hull_meV_per_atom": 63, "magnetic_order": "none"}, "notes_on_the_results": {"notes": ["The free electrons' plasma energy is 6.10 eV (6.7 across c and 4.7 along c). The plasmon is given for light polarised across c, where the crystal conducts best. With the transitions between bands, the lowest plasmon lies at 11.20 eV, where that polarisation's ε₁ rises through zero and ε₂, with the free electrons' part, is 0.82.", "Up to 8 eV, the mean ε₂ of the transitions between bands has a local peak of 4.7 at 4.2 eV. For light polarised across c, the ε₂ of the transitions between bands is already over 1 at 0.3 eV, the lowest energy that is looked at, so no onset is given. A clear window, in which it stays under 1 just above the plasmon, is looked for only where the plasmon lies under 5 eV.", "Between 0.5 and 5 eV, a small sphere of it in water absorbs with its most prominent peak at 3.62 eV, where its cross-section for each volume is 92 μm² per μm³ and ε is −2.6 + 3.8i. The sphere's plasmon needs ε₁ near −3.5 and a small ε₂."]}, "run_times": {"this_property": ["r²SCAN single point with independent-particle optics (10 atoms, 400 k-points, 200-point k-mesh for the optics, 138 bands, k·p interpolation between the k-points): 2.1 min on 4 vCPUs (Intel Xeon)."]}}